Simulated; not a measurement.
{"formula": "Ti3NbIn2", "space_group": "Cmmm", "property": "Bader charges", "method": {"name": "r²SCAN, with Bader's analysis of the density", "program": "our DFT code", "known_error": "In our tests on over 100 crystals, our DFT code's and VASP's mean charges of an element differed by 0.01 e in the median, and by about 0.3 e at most, in perchlorates, where our DFT code's match a calculation with all the electrons."}, "notes": ["Sites are numbered by element in the order of the structure's list, and are given only where an element's atoms differ by 0.05 e or more.", "A Bader charge is not an oxidation state: in a salt it's usually smaller, and in an alloy it also counts how the atoms share the space.", "Our own script averages the atoms' charges, and gives any maximum of the density on a bond between two like atoms of a non-metal or metalloid to those atoms.", "Electrons between the atoms, as in an electride, count as an atom's unless the density has a maximum there."], "values": {"mean_charges_e": {"Ti": 0.91, "Nb": -0.75, "In": -0.99}, "charges_of_unlike_sites_e": {"Ti1": 0.94, "Ti2": 0.89, "In1": -1.0, "In2": -0.94, "In3": -1.0}, "mean_basin_volumes_Å3": {"Ti": 13.0, "Nb": 22.2, "In": 24.6}}, "structure": {"cell": {"a": 4.775, "b": 14.193, "c": 6.52}, "sites": [["Ti", "4k", 0, 0, 0.2409], ["Ti", "8n", 0, 0.3261, 0.2298], ["Nb", "4i", 0, 0.1626, 0], ["In", "2b", 0.5, 0, 0], ["In", "2c", 0.5, 0, 0.5], ["In", "4j", 0, 0.164, 0.5]], "relaxed_in": "r²SCAN", "starting_structure": "a calculated one from the Alexandria database"}, "ground_state": {"method": "r²SCAN", "program": "our DFT code", "energy_above_hull_meV_per_atom": 0, "magnetic_order": "none"}, "run_times": {"this_property": ["Our DFT code, r²SCAN single point with Bader charges (12 atoms, 384 k-points): 61 s on 4 vCPUs (AMD EPYC)."]}}